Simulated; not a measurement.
{"property": "binding energies and charge levels of a defect pair", "host": "wurtzite AlN", "formula": "AlN", "space_group": "P6_3mc", "defect": "Ga on a site of Al next to Zn on a site of Al", "symbol": "Ga_Al–Zn_Al", "method": "The defects' values and the gaps are calculated by DFT, and not measured. The main ones are the hybrid HSE06's, with PBE0's and r²SCAN's beside them where those were obtained. The program is the DFT code, a plane-wave PAW code, at 420 eV, with one mean-value k-point in each supercell. In every functional the cell is held at r²SCAN's lattice, and the host's sites and the distances between them are r²SCAN's. At each charge r²SCAN relaxed many starts in the small cell (sites, bonds made or broken, spins and random moves), and the best of those in the main cell. HSE06 then relaxed the best few at the charges that might be stable, with further starts where a carrier might settle on one atom. PBE0, whose gap is wider, relaxed HSE06's lowest states again. Charged cells have Kumagai and Oba's correction (Phys. Rev. B 89, 195205), by our own code, with the static permittivity. Band edges are the perfect crystal's in the same functional, a hybrid's from a coarse mesh plus r²SCAN's change to a fine one, and they aren't shifted to the measured gap. As a check of the size, r²SCAN's lowest structures were relaxed again in the large cell. There is no spin–orbit coupling, dispersion term or vibrational energy. Each run's spin is collinear and fixed. Open shells with no net spin were tried only on dangling bonds in a covalent crystal, or where some moments had turned over by themselves. Holes on separate anions were mostly tried only with parallel spins, so their net spin is undecided.", "known_error": "Against 60 measured levels of pairs, most of them in Si and none a deep one in an oxide, this method's HSE06 missed by 0.09 eV on average and by at most 0.42, so close levels or spins may be in the wrong order, and 14 of the 60 came out metastable or at or beyond a band's edge. Against 18 measured binding energies HSE06 missed by 0.21 eV on average and by at most 0.74, nearly always binding too strongly. Other functionals' values weren't checked against measurements. Levels in wide-gap oxides and nitrides are probably less sure, since they move with the share of exact exchange. The large cell moved about 95% of r²SCAN's levels and bindings by 0.09 eV or less, though it tends to move a layered host's further. Searching 61 defects again, with three times the random moves, found a lower state in HSE06 for 5 of them, by 0.2 to 0.5 eV, and at 7 of 183 stable charges.", "definitions": "The two parts are nearest neighbours of their kinds of site, and an interstitial lies beside its partner or on an atom beside it. A binding energy is the separate parts' energy less the pair's, so it's positive where they attract. At a fixed charge the parts share it in the cheapest way that their counted states allow, which may leave a hole (h⁺) or an electron (e⁻) to the crystal. At a given Fermi level each has its own stable charge, and electrons come and go at that level. A neutral defect is the lowest of its neutral state and its charged ones with their carriers given to the crystal, at the band's edge or self-trapped. Each charge has the lowest sites, shape and spin that were found for it, so a level may join states on unlike sites. Levels are thermodynamic. Stable charges, structures and unlabelled values are HSE06's. A level at or just beyond an edge is of a localised state, and may lie inside the real gap, above all where HSE06's is too narrow. Another functional's values are for the same charges, from its own valence band, and may lie outside its own gap. They're left out where no such state was obtained in it, or its lowest isn't counted. A state isn't counted if a carrier has over 30% of its weight spread on the far half of the atoms, so shallow, hydrogen-like levels are missing, and such a donor or acceptor shows as charged across the gap. Nor is one in which the host breaks down at an extreme charge, by joining its anions with more holes than the parts bring or by further atoms leaving their sites, though most that have a milder charge's shape do count, as do most pairs with v_O at +2. Such states weren't searched in full. A state's energy is its cell's less the perfect cell's, with its electrons exchanged at the valence band's top and no reservoir for its atoms. Its nearest atoms are in Å from its middle. An atom's moment is the spin in its share of the cell, which can be a neighbour's dangling bond's. A small v is a vacancy.", "notes_with_values_in_HSE06_unless_they_name_another_method": [], "band_gap_eV": {"HSE06": 5.6, "PBE0": 6.32, "r2SCAN": 4.88}, "binding_energies": {"at_fixed_charge": [{"reaction": "Ga_Al(0) + Zn_Al(+1) → Ga_Al–Zn_Al(+1)", "binding_eV": {"HSE06": 0.02, "PBE0": 0.02, "r2SCAN": 0.03, "r2SCAN_in_the_large_cell": 0.04}}, {"reaction": "Ga_Al(0) + Zn_Al(0) → Ga_Al–Zn_Al(0)", "binding_eV": {"HSE06": 0.0, "PBE0": 0.0, "r2SCAN": 0.02, "r2SCAN_in_the_large_cell": 0.01}}, {"reaction": "Ga_Al(0) + Zn_Al(-1) → Ga_Al–Zn_Al(-1)", "binding_eV": {"HSE06": -0.02, "PBE0": -0.02, "r2SCAN": -0.02, "r2SCAN_in_the_large_cell": -0.01}}], "by_fermi_level_in_HSE06": [{"fermi_level": "the valence band's top", "reaction": "Ga_Al(0) + Zn_Al(+1) → Ga_Al–Zn_Al(+1)", "binding_eV": {"HSE06": 0.02}}, {"fermi_level": "mid-gap", "reaction": "Ga_Al(0) + Zn_Al(-1) → Ga_Al–Zn_Al(-1)", "binding_eV": {"HSE06": -0.02}}, {"fermi_level": "the conduction band's bottom", "reaction": "Ga_Al(0) + Zn_Al(-1) → Ga_Al–Zn_Al(-1)", "binding_eV": {"HSE06": -0.02}}], "between_neutral_defects_in_HSE06": {"binding_eV": {"HSE06": 0.0}, "with_their_carriers_in_the_crystal": []}, "further_apart_in_r2SCAN": {"charge": -1, "about": "Some pairings beyond nearest neighbours, on the nearest pair's kinds of site, each relaxed once at its spin, with no search. A negative energy means that it's bound more strongly.", "pairings": [{"sites_apart_Å": 4.37, "energy_above_the_nearest_pair_eV": {"r2SCAN": -0.03}}, {"sites_apart_Å": 4.37, "energy_above_the_nearest_pair_eV": {"r2SCAN": -0.02}}]}}, "stable_charges_in_HSE06": [1, 0, -1], "charge_transition_levels": [{"transition": "(+1/0)", "above_valence_band_eV": {"HSE06": 0.15, "PBE0": 0.51, "r2SCAN": -0.12, "r2SCAN_in_the_large_cell": -0.12}, "below_conduction_band_in_HSE06_eV": 5.45}, {"transition": "(0/-1)", "above_valence_band_eV": {"HSE06": 0.92, "PBE0": 1.28, "r2SCAN": 0.58, "r2SCAN_in_the_large_cell": 0.58}, "below_conduction_band_in_HSE06_eV": 4.68}], "parts_alone": {"Ga_Al": {"stable_charges_in_HSE06": [0], "charge_transition_levels": []}, "Zn_Al": {"stable_charges_in_HSE06": [1, 0, -1], "charge_transition_levels": [{"transition": "(+1/0)", "above_valence_band_eV": {"HSE06": 0.13, "PBE0": 0.48, "r2SCAN": -0.14, "r2SCAN_in_the_large_cell": -0.15}, "below_conduction_band_in_HSE06_eV": 5.47}, {"transition": "(0/-1)", "above_valence_band_eV": {"HSE06": 0.9, "PBE0": 1.27, "r2SCAN": 0.55, "r2SCAN_in_the_large_cell": 0.56}, "below_conduction_band_in_HSE06_eV": 4.7}]}}, "states": [{"method": "HSE06", "charge": 1, "stable_for_fermi_levels_eV": [0.0, 0.15], "net_spin_μB": 2, "structure": "One Ga lies on a 4-fold site of Al, with 4 N at 1.92 to 1.97 Å. One Zn lies on a 4-fold site of Al, with 4 N at 1.91 to 2.15 Å. Those two atoms are 3.11 Å apart. Its largest moments, in μB, are 0.58 on N, 0.56 on N, 0.18 on N, 0.15 on N and 0.11 on Zn.", "energy_eV": {"HSE06": -6019.802}, "of_which_Kumagai_Oba_correction_eV": 0.259, "nearest_atoms": ["Ga -0.83 -0.48 -1.22", "Zn 0.83 0.48 1.22", "N 0.70 2.33 0.72", "N 2.36 -0.56 0.72", "N 0.77 0.44 -1.76", "N -0.83 -2.33 -1.77", "N -2.42 0.44 -1.77", "N -0.95 -0.55 0.75", "N 0.72 0.42 3.37"]}, {"method": "HSE06", "charge": 0, "stable_for_fermi_levels_eV": [0.15, 0.92], "net_spin_μB": 1, "structure": "One Ga lies on a 4-fold site of Al, with 4 N at 1.94 to 1.95 Å. One Zn lies on a 4-fold site of Al, with 4 N at 1.96 to 2.21 Å. Those two atoms are 2.97 Å apart. Its largest moments, in μB, are 0.61 on N.", "energy_eV": {"HSE06": -6019.649}, "of_which_Kumagai_Oba_correction_eV": 0, "nearest_atoms": ["Ga -0.79 0.46 -1.18", "Zn 0.79 -0.46 1.18", "N -2.37 -0.47 -1.80", "N -0.78 2.29 -1.80", "N 0.81 -0.47 -1.78", "N -0.87 0.51 0.77", "N 2.43 0.51 0.69", "N 0.78 -2.36 0.69", "N 0.77 -0.44 3.38"], "next_state_found": {"method": "HSE06", "higher_by_eV": {"HSE06": 0.04}, "net_spin_μB": 1, "structure": "One Ga lies on a 4-fold site of Al, with 4 N at 1.90 to 1.96 Å. One Zn lies on a 4-fold site of Al, with 4 N at 1.96 to 2.23 Å. Those two atoms are 3.15 Å apart. Its largest moments, in μB, are 0.62 on N."}}, {"method": "HSE06", "charge": -1, "stable_for_fermi_levels_eV": [0.92, 5.6], "net_spin_μB": 0, "structure": "One Ga lies on a 4-fold site of Al, with 4 N at 1.91 to 1.95 Å. One Zn lies on a 4-fold site of Al, with 4 N at 2.01 to 2.03 Å. Those two atoms are 3.09 Å apart.", "energy_eV": {"HSE06": -6018.729}, "of_which_Kumagai_Oba_correction_eV": 0.138, "nearest_atoms": ["Ga 0.78 0.45 -1.25", "Zn -0.78 -0.45 1.25", "N 0.88 0.51 0.65", "N -0.81 -0.47 -1.88", "N 2.38 -0.47 -1.89", "N 0.78 2.30 -1.89", "N -2.42 0.51 0.59", "N -0.77 -2.36 0.59", "N -0.77 -0.45 3.28"]}, {"method": "HSE06", "charge": -2, "stable_for_fermi_levels_eV": null, "net_spin_μB": 1, "structure": "One Ga lies on a 4-fold site of Al, with 4 N at 1.91 to 1.97 Å. One Zn lies on a 4-fold site of Al, with 4 N at 2.01 to 2.04 Å. Those two atoms are 3.08 Å apart. No atom near it has a moment of 0.1 μB.", "energy_eV": {"HSE06": -6012.076}, "of_which_Kumagai_Oba_correction_eV": 0.6}], "search": {"charges_tried": [-3, -2, -1, 0, 1, 2, 3, 4, 5], "r2SCAN_relaxations_in_the_small_cell": 444, "r2SCAN_relaxations_in_the_main_cell": 34, "HSE06_relaxations": 15}, "host_crystal": {"lattice": "relaxed in r²SCAN", "primitive_cell_Å": ["3.1066 0.0000 0.0000", "-1.5533 2.6904 0.0000", "0.0000 0.0000 4.9785"], "atoms_Å": ["Al 0.0000 1.7936 0.0010", "Al 1.5533 0.8968 2.4902", "N 0.0000 1.7936 1.9008", "N 1.5533 0.8968 4.3900"], "static_permittivity_in_r2SCAN_xx_yy_zz": [7.7, 7.7, 9.1], "supercells": {"small": {"atoms": 72, "nearest_image_Å": 9.6}, "main": {"atoms": 160, "nearest_image_Å": 12.4, "matrix": [[-4, 0, 0], [1, -2, 2], [2, 5, 0]], "k_point": [0.188, 0.145, 0.25]}, "large": {"atoms": 320, "nearest_image_Å": 15.9}}}, "run_times": ["search of many r²SCAN relaxations, four at a time, in the small cell, 12 runs (72 atoms): 348 to 824 s each on 16 vCPUs (AMD EPYC).", "r²SCAN relaxation, in the main cell, 38 runs: 26 to 146 s each on 8 vCPUs (AMD EPYC, Intel Xeon).", "HSE06 band edges, in the primitive cell (4 atoms): 8 s on 32 vCPUs (AMD EPYC).", "r²SCAN band edges, in the primitive cell, 2 runs (4 atoms): 6 to 10 s each on 32 vCPUs (AMD EPYC).", "HSE06 relaxation, in the main cell, 16 runs: 5 to 11 s each on one H100.", "r²SCAN relaxation, in the large cell: 29 s on 32 vCPUs (AMD EPYC).", "r²SCAN relaxation, in the large cell, 3 runs: 4 to 7 s each on one H100.", "PBE0 relaxation, in the main cell, 4 runs: 4 to 9 s each on one H100.", "PBE0 band edges, in the primitive cell (4 atoms): 9 s on 32 vCPUs (AMD EPYC)."]}